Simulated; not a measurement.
{"material": "amorphous SiO₂/largely crystalline HfO₂ with an oxide layer of 50% Ho and 50% W", "family": "dipole layers between amorphous silica and largely crystalline hafnia", "design": {"dopant": "W", "codopant": "Ho", "share": 50}, "added_cations_1e14_per_cm2": {"Ho": 3.63, "W": 3.63}, "method": "Learned potentials made this structure. NEP89 quenched the two films, and PET-MAD relaxed them, and then, with every mass set to 25 u, melted the middle of the stack at 5000 K, held it at 3200 K for 4.5 ps, cooled it to 1400 K in 9 ps and then to 100 K, and relaxed it. r²SCAN in our DFT code at 500 eV (PAW, Γ point, dipole correction) then relaxed it for up to 12 steps, towards 0.12 eV/Å. Atoms tagged 0 stayed where the potentials put them, and those tagged 2 moved as one body. The undoped stacks' and crystalline oxides' values were calculated beforehand in our DFT code, with the same PAW files. A threshold shift is the vacuum step of a blank, which is the same stack with a layer of HfO₂, less this stack's. The learned potential is poor for open 4f shells, so it melted Y in place of Ho, and only the DFT relaxation tells the two apart. There Ho is trivalent, with its 4f electrons held in the core, so their levels are left out of the gap.", "check_against_measurements": "This method missed its check: for six elements, differences between mean shifts were 0.32 V off, where 0.25 was allowed and predicting no change gives 0.44. That supports a large change's direction, and not its size. The other quantities are unchecked. No measured shift was compared for Ho. No measured shift was compared for W.", "limits": "There is no silicon channel, gate metal or fixed charge, and the layer was put at the interface by hand. The potentials have no explicit long-range electrostatics. PET-MAD's energies favour large dipoles more than r²SCAN's do, so it probably exaggerates differences between layers. The slab's free faces can set its gap. The melt's height is fixed by an assumed volume for each oxide, which the added thickness mostly repeats.", "note": "This is one small glass. Its step scatters from glass to glass by 0.6 to 1.2 V, depending on the layer, so only the mean of many is a prediction. A state's shares are as our DFT code divides it among the atoms, and another division would give other shares.", "caution": "Some of these results are doubtful; see the notes after them.", "zero_of_the_shifts": "The blank only adds HfO₂ to HfO₂, which should shift nothing, yet its vacuum step lies 0.26 ± 0.05 V from that of the stack with no layer, for an unknown cause. So the zero of these shifts is unsure by about that much, and those from the blank were mostly more negative than the measured ones. This layer's mean shift is negative from the blank and positive from the stack with no layer, so the calculation doesn't show which way it moves a threshold.", "threshold_shift_of_all_cells_V": {"mean": -0.226, "standard_error": 0.082, "cells": 126, "mean_from_the_stack_with_no_layer": 0.037}, "r2SCAN": {"vacuum_step_hafnia_less_silica_eV": -1.003, "slab_gap_eV": 3.554, "highest_filled_state_shares": {"Si": 0.0, "O": 0.95, "Hf": 0.04, "Ho": 0.0, "W": 0.0}, "lowest_empty_state_shares": {"Si": 0.0, "O": 0.43, "Hf": 0.04, "Ho": 0.04, "W": 0.49}, "threshold_shift_V": -0.849, "largest_force_left_eV_per_angstrom": 0.043, "dopants": {"Ho": {"effective_coordination_number": 5.46, "oxygen_bond_angstrom": 2.245, "share_of_its_oxygens_on_Si": 0.14, "share_of_its_oxygens_on_Hf": 0.5}, "W": {"effective_coordination_number": 3.97, "oxygen_bond_angstrom": 1.789, "share_of_its_oxygens_on_Si": 0.0, "share_of_its_oxygens_on_Hf": 0.38}}, "Si_O_Si_bridges": 48, "oxygens_on_one_Si": 1, "O_O_bonds": 0}, "structure_from_the_learned_potentials": {"cell_angstrom": [10.5, 10.5, 30.0], "elements": "Si Si Si O O O O O Si O O O O O O O O O Si O Si O O O Si O O O O O Si O Si O O Si Si O Si Si Si O O O Si O O O Si O O Si O Si Si O O O O O O O O Si O O O Si Si O Si Si Hf O O Hf Hf O Hf O O O O O O Hf O Hf O Hf Hf O O Hf Hf O O O O Hf O O Hf O O O O Hf Hf Hf O Hf O O O O O Hf O O O O O Hf O Hf Hf O Hf O O O Hf O Hf O O O O O Hf O O O O O Ho Ho O O W O W O O O O O W O O Ho Ho O O W O O O O", "tags": "10100011001001011011010010101011010110001111011001101101000110010101100012212221222112122222121212221112112111221111212111212122111122222121112111111111111111111111111111", "positions_angstrom": [[4.939, 8.199, 11.341], [5.356, 6.507, 5.885], [5.5, 1.671, 9.217], [4.18, 5.397, 5.724], [1.628, 4.806, 5.652], [1.114, 8.47, 7.819], [4.684, 2.587, 10.265], [4.888, 4.066, 12.432], [8.049, 5.33, 6.096], [6.78, 2.412, 8.549], [3.114, 2.093, 12.389], [6.089, 2.103, 6.033], [2.906, 4.525, 7.948], [7.107, 3.377, 15.674], [0.042, 10.028, 6.02], [9.721, 1.14, 10.473], [5.019, 6.764, 12.119], [6.75, 5.894, 5.291], [2.938, 5.598, 9.15], [5.855, 9.32, 12.064], [1.043, 8.726, 6.226], [5.476, 7.998, 9.817], [2.514, 9.02, 5.667], [9.442, 9.755, 8.353], [0.403, 1.759, 9.544], [4.476, 9.098, 7.571], [3.368, 8.606, 11.194], [7.927, 3.803, 6.605], [1.77, 10.241, 12.406], [8.487, 1.21, 6.802], [9.734, 4.153, 10.723], [1.82, 1.336, 10.238], [0.017, 8.71, 8.977], [0.055, 5.054, 11.923], [3.513, 2.834, 6.011], [1.82, 1.286, 11.873], [9.232, 1.614, 12.056], [0.571, 7.324, 5.566], [4.574, 1.642, 6.384], [4.758, 7.742, 8.405], [4.587, 2.563, 11.887], [8.82, 3.226, 11.683], [6.11, 0.419, 10.052], [5.674, 1.501, 12.388], [0.358, 5.767, 6.005], [0.278, 3.372, 9.775], [0.884, 9.222, 10.22], [5.62, 6.753, 7.467], [9.351, 6.058, 8.531], [1.578, 5.846, 10.026], [8.88, 5.06, 9.716], [4.083, 9.208, 5.99], [4.071, 5.214, 10.234], [1.37, 6.022, 11.626], [9.804, 0.37, 7.224], [9.679, 7.399, 9.362], [4.896, 7.964, 5.266], [0.142, 5.61, 7.626], [4.504, 1.344, 7.989], [8.006, 0.469, 12.043], [2.656, 5.443, 12.416], [0.369, 1.413, 7.929], [4.37, 0.25, 5.566], [4.198, 5.397, 11.843], [9.456, 5.36, 5.27], [1.127, 7.541, 12.114], [3.315, 7.041, 8.571], [1.809, 8.9, 11.501], [6.459, 0.281, 11.648], [8.207, 6.273, 7.417], [3.06, 4.377, 6.325], [7.349, 2.369, 7.013], [4.728, 9.992, 20.613], [9.897, 5.161, 24.678], [6.4, 7.968, 24.734], [8.178, 10.251, 20.61], [1.15, 9.119, 24.302], [9.899, 10.411, 24.679], [8.147, 3.868, 24.307], [4.643, 1.038, 19.4], [1.149, 7.649, 22.912], [1.147, 5.125, 22.72], [2.897, 5.161, 24.674], [0.476, 2.009, 12.445], [4.643, 3.518, 19.014], [2.899, 1.285, 23.204], [8.177, 1.221, 19.166], [8.15, 9.118, 24.307], [6.395, 2.718, 24.734], [6.398, 1.282, 23.209], [1.148, 3.869, 24.302], [8.146, 2.398, 22.921], [1.623, 3.656, 18.536], [2.899, 6.535, 23.204], [8.077, 5.026, 20.548], [4.657, 10.374, 22.721], [0.145, 10.286, 16.505], [2.899, 7.971, 24.729], [4.654, 5.125, 22.722], [4.649, 3.869, 24.304], [2.75, 1.032, 21.088], [2.88, 3.763, 20.878], [1.11, 10.214, 20.666], [8.149, 7.648, 22.918], [6.475, 1.004, 21.087], [8.283, 6.544, 19.221], [8.148, 5.122, 22.724], [2.642, 3.608, 16.633], [10.019, 7.499, 19.473], [2.983, 2.294, 19.474], [4.651, 7.649, 22.916], [9.896, 1.283, 23.207], [6.46, 3.72, 20.792], [9.345, 2.571, 17.04], [4.44, 6.262, 19.046], [6.364, 6.218, 20.992], [8.148, 10.373, 22.724], [6.317, 2.265, 19.374], [6.398, 5.159, 24.681], [9.944, 1.046, 21.021], [2.9, 6.269, 21.079], [1.163, 6.333, 19.158], [1.147, 10.374, 22.72], [9.901, 2.29, 18.985], [9.902, 7.97, 24.73], [2.873, 7.589, 19.446], [4.652, 9.119, 24.305], [1.146, 2.398, 22.913], [1.207, 4.892, 20.556], [5.439, 7.71, 16.56], [9.842, 8.97, 20.852], [9.957, 6.214, 21.1], [6.4, 6.532, 23.208], [4.649, 2.4, 22.915], [9.898, 6.534, 23.206], [6.399, 10.409, 24.683], [2.9, 10.412, 24.673], [4.351, 8.905, 18.918], [2.896, 2.721, 24.728], [6.559, 9.045, 20.335], [4.678, 4.931, 20.57], [1.123, 1.066, 19.025], [9.899, 2.72, 24.732], [1.161, 8.922, 19.013], [6.072, 0.775, 14.795], [2.868, 8.988, 20.945], [6.238, 7.449, 18.692], [8.054, 1.31, 15.573], [2.613, 7.926, 17.162], [3.512, 7.621, 14.441], [8.088, 4.356, 16.754], [3.117, 1.748, 17.403], [4.863, 1.243, 15.986], [8.102, 9.448, 15.748], [9.946, 3.803, 20.295], [9.999, 7.442, 17.016], [3.566, 5.364, 16.263], [7.125, 5.79, 17.05], [9.382, 9.076, 16.894], [3.836, 10.266, 15.934], [6.114, 1.508, 17.308], [2.189, 10.186, 17.366], [10.288, 3.708, 13.992], [9.049, 1.885, 13.784], [7.877, 3.832, 18.676], [3.836, 7.152, 16.056], [1.344, 3.406, 15.297], [9.372, 4.929, 15.628], [4.143, 2.756, 15.353], [8.676, 9.181, 18.562]]}, "structure_after_r2SCAN": {"cell_angstrom": [10.5, 10.5, 30.0], "elements": "Si Si Si O O O O O Si O O O O O O O O O Si O Si O O O Si O O O O O Si O Si O O Si Si O Si Si Si O O O Si O O O Si O O Si O Si Si O O O O O O O O Si O O O Si Si O Si Si Hf O O Hf Hf O Hf O O O O O O Hf O Hf O Hf Hf O O Hf Hf O O O O Hf O O Hf O O O O Hf Hf Hf O Hf O O O O O Hf O O O O O Hf O Hf Hf O Hf O O O Hf O Hf O O O O O Hf O O O O O Ho Ho O O W O W O O O O O W O O Ho Ho O O W O O O O", "tags": "10100011001001011011010010101011010110001111011001101101000110010101100012212221222112122222121212221112112111221111212111212122111122222121112111111111111111111111111111", "positions_angstrom": [[4.95, 8.115, 11.332], [5.356, 6.507, 5.885], [5.505, 1.653, 9.212], [4.18, 5.397, 5.724], [1.628, 4.806, 5.652], [1.114, 8.47, 7.819], [4.694, 2.552, 10.272], [4.908, 4.001, 12.438], [8.049, 5.33, 6.096], [6.78, 2.412, 8.549], [3.131, 2.017, 12.371], [6.089, 2.103, 6.033], [2.906, 4.525, 7.948], [6.978, 2.854, 15.561], [0.042, 10.028, 6.02], [9.728, 1.091, 10.41], [5.069, 6.681, 12.098], [6.75, 5.894, 5.291], [2.949, 5.592, 9.152], [5.835, 9.259, 12.047], [1.043, 8.726, 6.226], [5.494, 7.961, 9.808], [2.514, 9.02, 5.667], [9.442, 9.755, 8.353], [0.438, 1.73, 9.538], [4.476, 9.098, 7.571], [3.37, 8.478, 11.182], [7.927, 3.803, 6.605], [1.834, 10.154, 12.405], [8.487, 1.21, 6.802], [9.76, 4.109, 10.721], [1.836, 1.256, 10.229], [0.017, 8.71, 8.977], [0.076, 4.974, 11.937], [3.513, 2.834, 6.011], [1.844, 1.196, 11.865], [9.228, 1.51, 11.984], [0.571, 7.324, 5.566], [4.574, 1.642, 6.384], [4.758, 7.742, 8.405], [4.605, 2.5, 11.892], [8.849, 3.148, 11.659], [6.076, 0.366, 10.015], [5.709, 1.441, 12.367], [0.358, 5.767, 6.005], [0.327, 3.337, 9.791], [0.885, 9.158, 10.245], [5.62, 6.753, 7.467], [9.351, 6.058, 8.531], [1.588, 5.83, 10.031], [8.919, 5.033, 9.715], [4.083, 9.208, 5.99], [4.092, 5.178, 10.214], [1.385, 5.948, 11.637], [9.804, 0.37, 7.224], [9.667, 7.402, 9.351], [4.896, 7.964, 5.266], [0.142, 5.61, 7.626], [4.504, 1.344, 7.989], [8.009, 0.351, 11.932], [2.678, 5.339, 12.381], [0.369, 1.413, 7.929], [4.37, 0.25, 5.566], [4.224, 5.327, 11.827], [9.456, 5.36, 5.27], [1.136, 7.463, 12.146], [3.315, 7.041, 8.571], [1.824, 8.808, 11.508], [6.445, 0.204, 11.602], [8.207, 6.273, 7.417], [3.06, 4.377, 6.325], [7.349, 2.369, 7.013], [4.653, 9.418, 20.473], [9.803, 4.571, 24.535], [6.306, 7.378, 24.59], [8.1, 9.679, 20.468], [1.057, 8.529, 24.159], [9.805, 9.821, 24.536], [8.054, 3.278, 24.164], [4.535, 0.458, 19.259], [1.055, 7.059, 22.769], [1.053, 4.535, 22.577], [2.804, 4.571, 24.53], [0.476, 1.883, 12.412], [4.546, 2.953, 18.885], [2.805, 0.696, 23.06], [8.07, 0.68, 19.056], [8.057, 8.528, 24.164], [6.302, 2.128, 24.591], [6.304, 0.692, 23.066], [1.054, 3.279, 24.158], [8.052, 1.808, 22.777], [1.533, 3.128, 18.432], [2.806, 5.945, 23.06], [7.984, 4.483, 20.406], [4.563, 9.784, 22.578], [0.232, 9.743, 16.343], [2.806, 7.381, 24.586], [4.56, 4.536, 22.579], [4.555, 3.279, 24.161], [2.653, 0.461, 20.948], [2.786, 3.193, 20.757], [1.02, 9.648, 20.525], [8.056, 7.058, 22.774], [6.368, 0.41, 20.95], [8.201, 6.001, 19.05], [8.054, 4.532, 22.58], [2.597, 3.118, 16.523], [9.928, 6.953, 19.325], [2.884, 1.735, 19.349], [4.558, 7.06, 22.772], [9.803, 0.693, 23.063], [6.365, 3.154, 20.666], [9.188, 2.014, 16.918], [4.34, 5.691, 18.906], [6.272, 5.661, 20.825], [8.054, 9.783, 22.581], [6.214, 1.689, 19.262], [6.304, 4.569, 24.538], [9.854, 0.475, 20.867], [2.799, 5.699, 20.932], [1.065, 5.785, 19.009], [1.053, 9.784, 22.576], [9.798, 1.727, 18.859], [9.808, 7.381, 24.587], [2.781, 7.024, 19.308], [4.559, 8.529, 24.161], [1.053, 1.808, 22.769], [1.116, 4.325, 20.4], [5.39, 7.218, 16.449], [9.759, 8.394, 20.733], [9.856, 5.646, 20.943], [6.306, 5.943, 23.064], [4.556, 1.81, 22.771], [9.804, 5.944, 23.062], [6.305, 9.819, 24.539], [2.806, 9.822, 24.529], [4.279, 8.327, 18.788], [2.803, 2.131, 24.584], [6.494, 8.477, 20.158], [4.582, 4.359, 20.432], [1.039, 0.517, 18.886], [9.805, 2.131, 24.588], [1.079, 8.372, 18.87], [6.003, 0.311, 14.647], [2.781, 8.418, 20.8], [6.126, 6.873, 18.573], [7.991, 0.872, 15.366], [2.546, 7.405, 17.034], [3.456, 7.172, 14.33], [7.924, 3.818, 16.688], [3.038, 1.231, 17.264], [4.792, 0.744, 15.856], [8.139, 9.076, 15.592], [9.856, 3.229, 20.169], [9.908, 6.946, 16.791], [3.509, 4.876, 16.118], [6.875, 5.178, 17.007], [9.396, 8.613, 16.742], [3.79, 9.752, 15.811], [6.02, 0.984, 17.193], [2.188, 9.649, 17.284], [10.227, 3.505, 13.954], [9.017, 1.7, 13.698], [7.791, 3.281, 18.583], [3.789, 6.667, 15.932], [1.252, 3.032, 15.229], [9.22, 4.481, 15.633], [4.059, 2.265, 15.234], [8.712, 8.718, 18.42]]}, "notes_on_the_results": {"known_limit": "Where our DFT code holds a lanthanide's 4f shell in the core, it uses pslibrary's PAW files with an added f projector. That projector was set by agreement with VASP, so a repeat in VASP isn't wholly independent. "}, "run_times": ["melt and quench of 2 cells with the learned potential PET-MAD, 64 runs (170 atoms): 2,266 to 6,085 s each on 4 vCPUs (AMD EPYC, Intel Xeon).", "r²SCAN relaxation in our DFT code, 127 runs (170 atoms): 151 to 2,371 s each on 16 vCPUs (AMD EPYC, Intel Xeon).", "HSE06 single point in our DFT code, 4 runs (170 atoms): 523 to 592 s each on 16 vCPUs (AMD EPYC)."]}